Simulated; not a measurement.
{"formula": "BN", "space_group": "P6_3/mmc", "property": "point defect", "of": {"defect": "Ru on B's site"}, "method": {"name": "HSE06 supercell at one k-point, with the atoms relaxed from where r²SCAN+rVV10 left them after a search in PBEsol, and corrected for its size, with r²SCAN+rVV10's changes of energy in a larger supercell of 200 atoms", "program": "VASP 6.6.1, with our DFT code for the band gap and the permittivities, and pydefect 0.10.1 for the correction", "known_error": "Twelve levels of V to Ni in five semiconductors, none an oxide or halide, lay 0.2 eV too near the valence band on average and up to 0.75; those tests had no larger supercell, no relaxation in the hybrid and no 4d or 5d guest. This method failed a later check on impurities of many sorts, though it would have passed without the cases in Ge. It missed 11 of 52 measured levels, and we allowed at most a fifth. With each missed one put at a band edge, it was off by 17% of the gap on average, and a guess of mid-gap by 24%. That leaves out 54 more, which it hadn't settled or hadn't been run for. Of the 33 in hosts other than Ge it missed 2, and was off by 9%, against that guess's 24%."}, "notes": ["Charges from +3 to −3 were calculated, in a supercell of 96 atoms whose images lie 9.9 Å apart. There, at one mean-value k-point, away from Γ, VASP relaxed 21 defect structures with PBEsol, and then, with r²SCAN+rVV10, the best at each charge that the defect held. A relaxation stops, often at its first step in the second functional, once it is predicted to gain under 4 meV more in the first or 8 meV in the second, and that gain is counted. One that runs out of steps may have up to 50 meV left. The size correction (after Kumagai and Oba) uses a static permittivity of 3.2 to 6.3 by axis.", "Each charge's spin was chosen at a k-point that splits degenerate levels, and in PBEsol unless another came close there, so a higher one may be the true one. Only the nearest neighbours are listed, so longer bonds may be left out.", "The remaining notes are on the crystal's structure and ground state.", "The gap in r²SCAN+rVV10 is typically 20 to 30% too narrow, by our tests."], "caution": "Some of these results are doubtful; see the notes after them.", "values": {"host_band_gap_eV": 5.52, "stable_charges": [1, 0, -1, -2, -3], "further_charges_may_be_stable": true, "transition_levels": [{"charges": "+1/0", "above_valence_band_eV": 1.88, "below_conduction_band_eV": 3.64}, {"charges": "0/-1", "above_valence_band_eV": 3.32, "below_conduction_band_eV": 2.2}, {"charges": "-1/-2", "above_valence_band_eV": 5.15, "below_conduction_band_eV": 0.37}, {"charges": "-2/-3", "above_valence_band_eV": 5.5, "below_conduction_band_eV": 0.01}]}, "structure": {"cell": {"a": 2.501, "c": 6.526}, "sites": [["B", "2c", "1/3", "2/3", 0.25], ["N", "2d", "1/3", "2/3", 0.75]], "relaxed_in": "r²SCAN+rVV10", "starting_structure": "a measured one from the Crystallography Open Database"}, "ground_state": {"method": "r²SCAN+rVV10", "program": "our DFT code", "energy_above_hull_meV_per_atom": 0, "magnetic_order": "none"}, "notes_on_the_results": {"notes": ["VASP then relaxed the perfect cell and seven of the defect's structures in HSE06, on the same lattice but without dispersion forces. The perfect cell's atoms hardly moved. The valence-band top is the perfect cell's highest level, moved by r²SCAN's step from its k-point to the true top, and the gap of 5.5 eV is HSE06's by our DFT code.", "With r²SCAN+rVV10, VASP also relaxed the states that are stable or nearly so in a larger supercell, of 200 atoms whose images lie 12.5 Å apart, and corrected them likewise. That changed their energies by −0.08 eV at +2, −0.01 eV at +1, +0.02 eV at 0, +0.12 eV at −1, −0.09 eV at −2 and −0.16 eV at −3. Left free in that cell, the defect and its images dragged whole layers along, by 0.2 Å at a charge of 0, 0.3 Å at a charge of −1 and 0.1 Å at a charge of −3, as one defect in a large crystal couldn't. So those changes are from a second relaxation, with the mean position of each layer's distant atoms held in its plane, which ended 0.04, 0.15 and 0.06 eV higher. In a large crystal the layers' shear near the defect might regain part of that. In the first supercell the layers slid too, at a charge of 0 and −1, so the change there includes undoing that, and any structure that is described for such a charge has that slide. HSE06 wasn't run in that cell, and its energies at those charges are given the same changes. A still larger cell might move a level by up to as much again, either way.", "As the Fermi level rises through the gap, the defect's charge goes from +1 to 0, then −1, then −2, then −3. (+1/0) lies 1.88 eV above the valence-band top and 3.64 eV below the conduction-band bottom. (0/−1) lies 3.32 eV above the valence-band top and 2.20 eV below the conduction-band bottom. (−1/−2) lies 5.15 eV above the valence-band top and 0.37 eV below the conduction-band bottom. (−2/−3) lies 5.50 eV above the valence-band top and 0.01 eV below the conduction-band bottom.", "At a charge of −1, it has 4 N at 1.96 to 2.31 Å and 1 B at 2.12 Å, where B had 3 N at 1.44 Å, and lies 1.4 Å off the site. At a charge of −2, with one unpaired electron and 61% of the atoms' spin on one Ru, it has 4 N at 1.98 to 2.25 Å and 2 B at 2.19 to 2.31 Å, where B had 3 N at 1.44 Å and 1 B at 2.50 Å, and lies 1.1 Å off the site, and one N atom has moved 0.9 Å off its site. At a charge of 0, with one unpaired electron and 84% of the atoms' spin on one Ru, it has 4 N at 1.90 to 2.24 Å, where B had 3 N at 1.44 Å, and lies 1.3 Å off the site. At a charge of −3, it has 4 N at 2.01 to 2.25 Å and 3 B at 2.15 to 2.30 Å, where B had 3 N at 1.44 Å, and lies 1.0 Å off the site, and one N atom has moved 1.0 Å off its site. At a charge of +1, it has 4 N at 1.86 to 2.11 Å, where B had 3 N at 1.44 Å, and lies 1.2 Å off the site.", "The defect's own relaxation in HSE06 gained 0.05 eV at +3, 0.04 eV at +2, 0.04 eV at +1, 0.02 eV at 0, 0.03 eV at −1, 0.02 eV at −2 and 0.03 eV at −3.", "No figures are given for its capture of a hole at a charge of −1, since one of its two states has another structure in the larger supercell, but the atoms' relaxation between them was calculated only in the smaller one.", "Where Ru has a partly filled d or f shell, its levels are less sure, since its starting structures and spins come from semilocal functionals, and a hybrid too can misplace such a shell. That near the conduction-band bottom, and at so high a charge, (−2/−3) may not lie in the gap at all, given the error of the correction for the cell's size.", "HSE06 often makes so wide a gap too narrow, by a few tenths of an eV or, in the widest, by over 2 eV, so levels may lie further from one edge or both than is given, and one just inside the true gap may be missed."]}, "run_times": {"this_property": ["Our DFT code, r²SCAN single point, 2 runs (4 atoms): 3 s (324 k-points) and 7 s (1,350 k-points) on 4 vCPUs.", "Our DFT code, r²SCAN single point with band energies, 4 runs (4 atoms): from 2 s (720 k-points, bands at 4 k-points) to 4 s (324 k-points, bands at 140 k-points) on 4 vCPUs, summing to 12 s.", "Our DFT code, HSE06 single point with band energies (4 atoms, 192 k-points, bands at 6 k-points): 12 s on 16 vCPUs (AMD EPYC).", "Our DFT code, r²SCAN DFPT Γ-point phonons, permittivity and Born charges with their ground state (4 atoms, 324 k-points, further k-points of its own for the field's response): 8 s on 4 vCPUs (Intel Xeon 6975P-C).", "pydefect, finite-size charge corrections, 39 runs: 2 to 5 s each on 4 vCPUs (AMD EPYC), summing to 95 s.", "Its runs, timed or not, include those on the perfect crystal, and the semilocal search for the defect's structures."]}}